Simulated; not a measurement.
{"formula": "RbBBr3", "space_group": "Pnnm", "property": "effective masses", "method": {"name": "r²SCAN+rVV10 without spin–orbit coupling or phonons, as the bare bands' conductivity masses, averaged over each edge's carriers at 300 K", "program": "The DFT code and BoltzTraP2 26.3.1", "known_error": "In our tests against HSE06 with spin–orbit coupling, r²SCAN's mean masses were 8% off for the electrons of 12 semiconductors and 13% off for the holes of nine, which were mostly too light."}, "notes": ["A carrier's mass is the harmonic mean over directions.", "The distance to the next band is the least at one k-point, among the states within 0.1 eV of the edge.", "Spin–orbit coupling splits a degenerate valence top, and can make the holes' density-of-states mass lighter.", "Coordinates of k are in the reciprocal axes of the conventional cell.", "The remaining notes are on the crystal's structure and ground state.", "The gap of a halide in r²SCAN+rVV10 is typically 25 to 35% too narrow, by our tests."], "structure": {"cell": {"a": 7.623, "b": 10.371, "c": 7.153}, "sites": [["Rb", "4g", 0.0153, 0.248, 0], ["B", "4g", 0.4081, 0.5461, 0], ["Br", "4g", 0.4683, 0.7398, 0], ["Br", "8h", 0.2449, 0.0101, 0.268]], "relaxed_in": "r²SCAN+rVV10", "starting_structure": "a calculated one from the Alexandria database"}, "values": {"electron_mass_mₑ": 0.56, "electron_masses_by_direction_mₑ": {"along c": 0.4, "along b": 0.6, "along a": 0.81}, "electron_density_of_states_mass_mₑ": 1.1, "effective_density_of_conduction_states_at_300_K_per_cm3": 2.8e+19, "conduction_bottom_at": "zone-boundary point k = (0.5, 0.5, 0)", "distance_to_the_next_conduction_band_eV": 0.0, "hole_mass_mₑ": 3.0, "hole_masses_by_direction_mₑ": {"along a": 1.5, "along c": 4.1, "along b": 11}, "hole_density_of_states_mass_mₑ": 4.6, "effective_density_of_valence_states_at_300_K_per_cm3": 2.5e+20, "valence_top_at": "zone-boundary point k = (0.5, 0.5, 0.5)", "distance_to_the_next_valence_band_eV": 0.0}, "ground_state": {"method": "r²SCAN+rVV10", "program": "dft", "energy_above_hull_meV_per_atom": 6, "magnetic_order": "none"}, "notes_on_the_results": {"notes": ["Two bands meet at the conduction bottom, to within 5 meV.", "Two bands meet at the valence top, to within 5 meV.", "The remaining notes are on the crystal's structure and ground state.", "The crystal's relaxation began in space group P2_1/c with 20 atoms in the primitive cell, and ended within 0.03 Å of the higher symmetry of space group Pnnm."]}, "run_times": {"this_property": ["r²SCAN+rVV10 single point with band energies, 6 runs (20 atoms, 24 k-points): from 7 s (bands at 33 k-points) to 67 s (bands at 259 k-points) on 16 vCPUs, summing to 3.5 min.", "BoltzTraP2, band interpolation and Boltzmann transport (20 atoms, 8 bands, 745 irreducible k-points): 16 s on 4 vCPUs (AMD EPYC).", "Together these used 56 vCPU-minutes."]}}